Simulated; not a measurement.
{"formula": "Fe2MnGa", "space_group": "Immm", "property": "magnetic moments under pressure", "method": {"name": "r²SCAN, from cells of slightly less and more volume with the shape and atoms relaxed, at 0 K", "program": "dft", "known_error": "In our tests of r²SCAN on three strongly magnetic metals, the net moment's fall with pressure was within 12% of the measured one in two of them, but three times too small in YFe₂, and in 29 crystals whose d ln m/d ln V was 1 or more, another meta-GGA found no magnetic order in half, and typically differed by a factor of two in the rest."}, "notes": ["The remaining notes are on the crystal's structure and ground state.", "r²SCAN puts the magnetic metals Cr, Fe and Co too low in energy beside many of their compounds, so one that has been made can seem unstable, most of all where that element is among its competing phases.", "r²SCAN can give a metal moments that are too large, or that the real one lacks, and can choose the wrong order."], "caution": "The crystal's structure or ground state is in some doubt; see the notes after the results.", "structure": {"cell": {"a": 3.186, "b": 3.972, "c": 8.094}, "sites": [["Fe", "4i", 0, 0, 0.2513], ["Mn", "2b", 0, 0.5, 0.5], ["Ga", "2d", 0.5, 0, 0.5]], "relaxed_in": "r²SCAN", "starting_structure": "a calculated one from the Alexandria database"}, "values": {"log_moment_slope_with_log_volume": 0.79, "hydrostatic_bulk_modulus_GPa": 118}, "ground_state": {"method": "r²SCAN", "program": "dft", "energy_above_hull_meV_per_atom": 78, "magnetic_order": "ferromagnetic", "kind_of_order_is_decided_in_this_method": false}, "notes_on_the_results": {"notes": ["With 2% less and more volume (steps of 0.02 in ln V), and the shape and atoms relaxed, in the same magnetic order, the pressure changes by +2.60 and −2.12 GPa, which is a bulk modulus of 118 GPa. Each 1% of volume changes a by 0.75%, b by −0.01% and c by 0.26%.", "The integral of the spin density's size, which is 2.36 μB per atom, changes by −1.53% when squeezed and by +1.64% when stretched, so d ln m/d ln V is 0.79. The net moment changes by −0.137 and +0.158 μB per formula unit.", "The remaining notes are on the crystal's structure and ground state.", "The crystal's relaxation began in space group C2/m with 4 atoms in the primitive cell, and ended within 0.03 Å of the higher symmetry of space group Immm.", "The magnetic order is undecided, since the lowest states are too close to rank with confidence."]}, "run_times": {"this_property": ["r²SCAN relaxation in a fixed cell, 8 runs (4 atoms, 4,320 k-points, spin-polarised): from 19 s (2 steps) to 42 s (3 steps) on 16 vCPUs (Intel Xeon), summing to 4.0 min."]}}